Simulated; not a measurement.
{"formula": "ZnGa2GeN4", "space_group": "I-42m", "property": "point defect", "of": {"defect": "Ge vacancy"}, "method": {"name": "HSE06 supercell at one k-point, with the atoms held where r²SCAN left them after a search in PBEsol, and corrected for its size", "program": "VASP 6.6.1, with our DFT code for the band gap and the permittivities, and pydefect 0.10.1 for the correction", "known_error": "This sort of defect wasn't checked systematically, but donors' levels deeper than 0.1 eV were 0.3 eV from measured ones on average, and anion vacancies' 0.5 eV."}, "notes": ["Charges from +4 to −4 were calculated, in a supercell of 80 atoms whose images lie 10.0 Å apart. There, at one mean-value k-point, away from Γ, VASP relaxed 57 defect structures with PBEsol, and then, with r²SCAN, the best at each charge that the defect held. A relaxation stops, often at its first step in the second functional, once it is predicted to gain under 4 meV more in the first or 8 meV in the second, and that gain is counted. One that runs out of steps may have up to 50 meV left. The size correction (after Kumagai and Oba) uses a static permittivity of 9.9 to 10.1 by axis.", "The remaining notes are on the crystal's structure and ground state.", "The gap in r²SCAN is typically 20 to 30% too narrow, by our tests."], "caution": "Some of these results are doubtful; see the notes after them.", "structure": {"cell": {"a": 4.524, "c": 8.867}, "sites": [["Zn", "2a", 0, 0, 0], ["Ga", "4d", 0, 0.5, 0.25], ["Ge", "2b", 0, 0, 0.5], ["N", "8i", 0.234, 0.234, 0.3748]], "relaxed_in": "r²SCAN", "starting_structure": "a calculated one from the Alexandria database"}, "values": {"host_band_gap_eV": 2.99, "stable_charges": [4, 3, 2, 1, 0, -2, -3], "further_charges_may_be_stable": true, "transition_levels": [{"charges": "+4/+3", "above_valence_band_eV": 0.38, "below_conduction_band_eV": 2.61}, {"charges": "+3/+2", "above_valence_band_eV": 0.84, "below_conduction_band_eV": 2.15}, {"charges": "+2/+1", "above_valence_band_eV": 1.06, "below_conduction_band_eV": 1.93}, {"charges": "+1/0", "above_valence_band_eV": 1.73, "below_conduction_band_eV": 1.26}, {"charges": "0/-2", "above_valence_band_eV": null, "below_conduction_band_eV": null}, {"charges": "-2/-3", "above_valence_band_eV": null, "below_conduction_band_eV": null}]}, "ground_state": {"method": "r²SCAN", "program": "our DFT code", "energy_above_hull_meV_per_atom": 6, "magnetic_order": "none"}, "notes_on_the_results": {"notes": ["VASP then ran HSE06 on nine of the defect's structures and on the perfect cell, with the atoms held. Those are the states that were stable in r²SCAN or might become so, and the hybrid hasn't tested any other charge. The valence-band top is the perfect cell's highest level, moved by r²SCAN's step from its k-point to the true top, and the gap of 3.0 eV is HSE06's by our DFT code.", "A hybrid can put a charge's structures and spins in another order than r²SCAN does, and tends to favour bonds between anions. So any other one that r²SCAN had relaxed was to be repeated too, if by r²SCAN's differences of energy it would come within 0.2 eV of being stable in HSE06, or within 0.8 eV where it has more such bonds than r²SCAN's choice. That added one run, at a charge of −1, but that changes none of the stable states.", "As the Fermi level rises through the gap, the defect's charge goes from +4 to +3, then +2, then +1, then 0, then −2, then −3. (+4/+3) lies 0.38 eV above the valence-band top and 2.61 eV below the conduction-band bottom. (+3/+2) lies 0.84 eV above the valence-band top and 2.15 eV below the conduction-band bottom. (+2/+1) lies 1.06 eV above the valence-band top and 1.93 eV below the conduction-band bottom. (+1/0) lies 1.73 eV above the valence-band top and 1.26 eV below the conduction-band bottom.", "At a charge of −3, with one unpaired electron and 58% of the atoms' spin on one N, its 4 nearest N (at first 1.86 Å away) move about 0.15 Å outwards. At a charge of −2, with two unpaired electrons and 73% of the atoms' spin on three N, its 4 nearest N (at first 1.86 Å away) move about 0.15 Å outwards. At a charge of 0, one N atom nearby moves 2.1 Å, into the empty site, and then has 3 N at 1.51 Å. At a charge of +1, with one unpaired electron and 50% of the atoms' spin on one N, one N atom nearby moves 2.3 Å, into the empty site, and then has 3 N at 1.44 Å. At a charge of +2, one N atom nearby moves 2.4 Å, into the empty site, and then has 3 N at 1.36 to 1.39 Å.", "At a charge of +2, HSE06 leaves a force of 1.0 eV/Å, net of any in the perfect cell, on an atom, so that state might gain up to some tenths of an eV by relaxing.", "At a charge of −2 or above, the vacancy's holes can bond the anions around it in many ways. So further starting structures brought those anions together, or moved one towards the empty site. The most promising new structures, if any, were also relaxed in r²SCAN, and count where it finds them clearly lower. A still lower one isn't ruled out. That near the conduction-band bottom, and at so high a charge, (−2/−3) may not lie in the gap at all, given the error of the correction for the cell's size.", "Each charge's spin was chosen at a k-point that splits degenerate levels, and in PBEsol unless another came close there, so a higher one may be the true one. At a charge of 0, +1 and +2 it has in effect become N on Ge's site beside a vacancy of N. No barrier to that change was calculated, so a plain vacancy may persist, with other levels. Only the nearest neighbours are listed, so longer bonds may be left out.", "The study in r²SCAN has these doubts, which the hybrid hasn't tested. With the Fermi level at the conduction-band bottom, Ga on Ge's site and a distant vacancy of Ga together cost 2.7 eV less, so there this vacancy may turn into such a pair.", "The charge +2 is stable by only 0.11 eV, which is within this method's error, so it may not be stable at all. HSE06 often makes so wide a gap too narrow, by a few tenths of an eV or, in the widest, by over 2 eV, so levels may lie further from one edge or both than is given, and one just inside the true gap may be missed.", "Separate calculations, on this crystal or similar ones, suggest that, at a charge of −2, −3 or −4, the vacancy may have a lower structure than this search found, in which an atom of another element has left its own site for the empty one. So the values that this is estimated to change most aren't given, and others may be off by some tenths of an eV. The other values and notes are for the structures that were found, which may persist behind a barrier that wasn't calculated."]}, "run_times": {"this_property": ["Our DFT code, r²SCAN single point (8 atoms, 5×5×5 k-mesh): 7 s on 4 vCPUs (AMD EPYC).", "Our DFT code, HSE06 single point (8 atoms, 5×5×5 k-mesh): 13 s on 16 vCPUs (AMD EPYC).", "Our DFT code, r²SCAN single point with band energies (8 atoms, 245 k-points, bands at 4 k-points): 8 s on 4 vCPUs (AMD EPYC).", "Our DFT code, r²SCAN DFPT Γ-point phonons, permittivity and Born charges with their ground state (8 atoms, 147 k-points, further k-points of its own for the field's response): 83 s on 4 vCPUs (Intel Xeon Platinum 8488C).", "pydefect, finite-size charge corrections, 63 runs: 2 to 5 s each on 4 vCPUs, summing to 2.6 min.", "Its runs, timed or not, include those on the perfect crystal, and the semilocal search for the defect's structures."]}}